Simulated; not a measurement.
{"formula": "Ba4Zr3O10", "space_group": "I4/mmm", "property": "band gap under pressure", "method": {"name": "r²SCAN, from cells of slightly less and more volume with the shape and atoms relaxed, at 0 K", "program": "dft", "known_error": "In our tests of r²SCAN on nine mostly stiff crystals without moments, the gap's dE/d ln V was on average 1.0 eV from the measured one and its dE/dP 7 meV per GPa, though a soft crystal's error per GPa can be many times that."}, "notes": ["The remaining notes are on the crystal's structure and ground state.", "The gap in r²SCAN is typically 20 to 30% too narrow, by our tests."], "caution": "Some of these results are doubtful; see the notes after them.", "structure": {"cell": {"a": 4.204, "c": 30.258}, "sites": [["Ba", "4e", 0, 0, 0.2963], ["Ba", "4e", 0, 0, 0.4311], ["Zr", "2a", 0, 0, 0], ["Zr", "4e", 0, 0, 0.1399], ["O", "4c", 0, 0.5, 0], ["O", "4e", 0, 0, 0.0695], ["O", "4e", 0, 0, 0.2089], ["O", "8g", 0, 0.5, 0.139]], "relaxed_in": "r²SCAN", "starting_structure": "a calculated one from the Alexandria database"}, "values": {"gap_slope_with_pressure_meV_per_GPa": 16.5, "gap_slope_with_log_volume_eV": -2.27, "least_direct_gap_slope_with_log_volume_eV": -0.96, "hydrostatic_bulk_modulus_GPa": 138}, "ground_state": {"method": "r²SCAN", "program": "dft", "energy_above_hull_meV_per_atom": 0, "band_gap_eV": 3.73, "magnetic_order": "none"}, "notes_on_the_results": {"notes": ["With 2% less and more volume (steps of 0.02 in ln V), and the shape and atoms relaxed, the pressure changes by +2.90 and −2.62 GPa, which is a bulk modulus of 138 GPa. Each 1% of volume changes a by 0.31% and c by 0.37%.", "The r²SCAN gap changes by +44 meV when squeezed and by −46 meV when stretched, so dE/d ln V is −2.27 eV and dE/dP is 16.5 meV per GPa.", "The least direct gap changes by +17 meV when squeezed and by −22 meV when stretched, so its dE/d ln V is −0.96 eV and its dE/dP is 7.0 meV per GPa.", "A slope of under 1 eV in the volume is within the method's error, so even its sign is unsure."]}, "run_times": {"this_property": ["r²SCAN relaxation in a fixed cell, 5 runs (17 atoms, 243 k-points): from 33 s (4 steps) to 58 s (6 steps) on 16 vCPUs (AMD EPYC), summing to 3.6 min.", "r²SCAN single point with band energies, 3 runs (17 atoms, 49 k-points, bands at 35 k-points): 12 to 19 s each on 4 vCPUs, summing to 50 s.", "Together these used 61 vCPU-minutes."]}}